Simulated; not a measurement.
{"stack_from_the_bottom_up": "Mo(110) | W(110), with about 25% of the two first planes' atoms exchanged", "subject": "The electrical resistance and the adhesion of a join of two conductors whose first planes are mixed, as at the floor of a via in a chip's wiring.", "series": ["Joins of Mo(110) and W(110) (what changes is the share of the two first planes' atoms that have changed places)"], "method": {"structure": "Plane-wave PAW r²SCAN in our DFT code, at 0 K, with a smooth cutoff centred on 450 eV and no spin–orbit coupling. The slab has 80 atoms and 56 Å², with vacuum beyond it and a dipole correction. Its crystals share one plane lattice, at which each bulk was relaxed along the normal. Each lead's outer planes keep that bulk's spacing, and the upper ones move as one block. The rest was relaxed with 16 k-points in the plane and 0.2 eV of Gaussian smearing, without spin.", "search": "The learned potentials PET-MAD-XS and PET-MAD proposed forms, in 360 relaxations and short anneals. Those varied each crystal's translation and twin, and the number of each lead's atoms at its face (by whole formula units), which come from or go to its bulk. 2 of 2 independent searches ended within 0.01 J/m² of PET-MAD's lowest. r²SCAN relaxed 1 form, and in the lowest 2 pairs of atoms were exchanged at random between the two first planes, of 8 and 8 atoms. That was done three times, and the lowest after relaxation is given. The mixing is imposed, and needn't be stable. The faces, their orientation and the repeat were chosen.", "resistance": "Landauer transmission at zero bias between two semi-infinite perfect crystals, from plane-wave PAW DFT in our DFT code, in r²SCAN, PBEsol, LAK (the meta-GGA of Lebeda, Aschebrock and Kümmel) and PBEsol+SOC (with spin–orbit coupling), all on one structure. The junction's potential comes from a slab of 160 atoms, with about 15 Å or more of each crystal, k-points that span 38 Å or more, a Gaussian smearing of 0.1 eV and no search for lower electronic states. Each crystal's potential comes from a bulk run of its own. The plane waves fade out smoothly around 450 eV in r²SCAN, 330 eV in PBEsol, 570 eV in LAK and 330 eV in PBEsol+SOC. The conductance per area, G, is averaged over the electrons' energies at 300 K, with the atoms at rest, and is summed over 2,018 inequivalent k-points in r²SCAN, which the program refined. With G₁ and G₂ the perfect crystals' ballistic conductances, the specific resistance is 1/G − (1/G₁ + 1/G₂)/2, a formula that takes the arriving electrons' directions to be randomised. 1 fΩ m² is 10⁻¹⁵ Ω m².", "adhesion": "The work of adhesion parts two materials. A bare lead is left with a perfect, pure face, for which any atoms come from or go to its bulk. So it includes the energy of unmixing. Each half keeps the stack's plane lattice, and was shaken and relaxed by r²SCAN, with no search for reconstructions. The energies are single points with 32 k-points and 0.15 eV of smearing, extrapolated to none, each with a search for lower electronic states, which tries other magnetic orders in r²SCAN only. PBEsol and RPBE use r²SCAN's structures, scaled evenly to their own mean volume of the two leads."}, "checks_and_errors": {"resistance": "This method missed its lab check. On sharp joins of 27 pairs of elemental metals, the main method differed from the resistances measured in cold, mostly sputtered multilayers by a factor of 1.8 on average, with 16 too high, and several off by over threefold. A magnet counted by a quarter of the sum of its two spins' resistances. Without the 4 pairs that mix most in those samples the mean factor was 1.6. Where two pairs' measurements differ by over 75%, it ordered them rightly 83% of the time. Through a layer of h-BN it was many orders of magnitude under the one measurement, whose transferred sheet may not have been in clean contact. We found no usable measurement for a conducting liner, a residue or a compound's join. As a second code, SIESTA with TBtrans repeated 88 of our smaller junctions in PBEsol, on the same structures and by the same formula. Of those, 53 had a liner or residue, and 81 were drawn at random. It gave no result on 2 more. It hadn't finished 2 more. Our DFT code's whole resistance differed from SIESTA's by a median 1.9%, and by at most 17%.", "adhesion": "Works of adhesion missed our lab check, on 12 similar pairs, nearly all with Cu. Clean cells at 0 K differed from the measurements, most of which were made hot, by 99% of their size on average (10 too high).", "our_tests_of_these_stacks": "In 12 stacks, longer leads with refined k-points moved the resistance by under 4%, but by 9% through graphene. In eight, denser k-points moved the work by under 1%. The other samples show how much the arrangement matters.", "limits": "Each arrangement is one small periodic patch. A small repeat has no widely spaced misfit dislocations, and fixes the crystals' orientation and strain."}, "layers_in_r²SCAN": {"lower Mo": {"crystal": "bcc", "surface_cells": 8, "principal_strains_in_the_plane_percent": [0.3, 0.3], "strain_along_the_normal_percent": -0.3}, "upper W": {"crystal": "bcc", "surface_cells": 8, "principal_strains_in_the_plane_percent": [-0.3, -0.3], "strain_along_the_normal_percent": 0.2, "least_angle_between_its_closest_rows_and_those_of_the_crystal_below_deg": 0}, "atoms_added_to_the_lower_and_the_upper_lead's_perfect_face": [0, 0]}, "resistance": {"by_method": {"r²SCAN": {"specific_resistance_fOhm_m2": 0.287, "conductance_per_fOhm_m2": 0.7464, "perfect_crystal's_ballistic_conductance_per_fOhm_m2": {"lower Mo": 1.15, "upper W": 0.808}, "percent_of_channels_reflected": {"lower Mo": 35.3, "upper W": 7.59}, "percent_that_must_reflect_for_want_of_a_channel_at_the_same_wavevector_of_this_cell": {"lower Mo": 31.0, "upper W": 1.0}, "program's_estimate_of_the_k_sum's_error_in_the_conductance_percent": 0.5}, "PBEsol": {"specific_resistance_fOhm_m2": 0.254, "conductance_per_fOhm_m2": 0.8045, "perfect_crystal's_ballistic_conductance_per_fOhm_m2": {"lower Mo": 1.18, "upper W": 0.883}, "percent_of_channels_reflected": {"lower Mo": 32.0, "upper W": 8.93}, "percent_that_must_reflect_for_want_of_a_channel_at_the_same_wavevector_of_this_cell": {"lower Mo": 28.0, "upper W": 4.0}, "change_in_the_resistance_on_every_other_k_point_percent": -3.2}, "LAK": {"specific_resistance_fOhm_m2": 0.394, "conductance_per_fOhm_m2": 0.6426, "perfect_crystal's_ballistic_conductance_per_fOhm_m2": {"lower Mo": 1.11, "upper W": 0.704}, "percent_of_channels_reflected": {"lower Mo": 42.0, "upper W": 8.67}, "percent_that_must_reflect_for_want_of_a_channel_at_the_same_wavevector_of_this_cell": {"lower Mo": 37.0, "upper W": 1.0}, "program's_estimate_of_the_k_sum's_error_in_the_conductance_percent": 0.5}, "PBEsol+SOC": {"specific_resistance_fOhm_m2": 0.338, "conductance_per_fOhm_m2": 0.6984, "perfect_crystal's_ballistic_conductance_per_fOhm_m2": {"lower Mo": 1.17, "upper W": 0.752}, "percent_of_channels_reflected": {"lower Mo": 40.1, "upper W": 7.11}, "percent_that_must_reflect_for_want_of_a_channel_at_the_same_wavevector_of_this_cell": {"lower Mo": 36.0, "upper W": 1.0}, "change_in_the_resistance_on_every_other_k_point_percent": 0.8}}, "range_across_methods_as_percent_of_their_mean": 44.0, "what_it_adds_to_a_via_of_10_by_10_nm_in_r²SCAN_ohm": 2.87, "specific_resistance_if_the_join_scattered_every_electron_at_random_from_r²SCAN's_leads_fOhm_m2": 1.05}, "adhesion": {"lower Mo | upper W": {"work_of_adhesion_J_m2": {"r²SCAN": 6.6, "PBEsol": 6.75, "RPBE": 5.78}, "work_functions_of_the_parted_faces_in_r²SCAN_eV": {"lower half": 4.5, "upper half": 4.86}}}, "other_samples": [{"r²SCAN_energy_over_the_given_form_J_m2": 0.009, "r²SCAN_specific_resistance_fOhm_m2": 0.282}, {"r²SCAN_energy_over_the_given_form_J_m2": 0.011, "r²SCAN_specific_resistance_fOhm_m2": 0.282}], "with_copper_for_comparison": {"Cu(111) | Mo(110)": {"specific_resistance_fOhm_m2": {"r²SCAN": 1.46, "PBEsol": 1.39, "LAK": 1.53}, "work_of_adhesion_J_m2": {"r²SCAN": 3.58, "PBEsol": 3.82, "RPBE": 2.85}}, "Cu(111) | W(110)": {"specific_resistance_fOhm_m2": {"r²SCAN": 3.02, "PBEsol": 2.52, "LAK": 4.1, "PBEsol+SOC": 2.96}, "work_of_adhesion_J_m2": {"r²SCAN": 3.84, "PBEsol": 4.06, "RPBE": 3.1}}}, "bonds_and_charges_in_r²SCAN": {"lower Mo | upper W": {"pairs_of_the_two_materials": {"Mo-W": {"shortest_A": 2.73, "within_3.48_A": {"per_nm2": 99.1, "mean_A": 2.86}}}, "atoms_at_the_interface": {"lower Mo": {"Mo": {"atoms": 8, "mean_bader_charge_e": 0.06}}, "upper W": {"W": {"atoms": 8, "mean_bader_charge_e": -0.06}}}}, "the leads' deeper relaxed planes": {"lower Mo": {"Mo": {"atoms": 16, "mean_bader_charge_e": 0.01}}, "upper W": {"W": {"atoms": 16, "mean_bader_charge_e": 0.0}}}, "net_bader_charge_e_per_nm2": {"lower Mo": 1.0, "upper W": -1.0}}, "structure": {"about": "The relaxed slab. Its first 16 atoms and its next 16 are perfect crystal, which the lower and the upper lead continue.", "cell_A": [[6.3198, 0.0, 0.0], [0.0, 8.9375, 0.0], [0.0, 0.0, 34.0]], "atoms_A": [["Mo", 0.0, 0.0, 8.722], ["Mo", 1.58, 2.234, 8.722], ["Mo", 3.16, 4.469, 8.722], ["Mo", 4.74, 6.703, 8.722], ["Mo", 1.58, 6.703, 8.722], ["Mo", 3.16, 0.0, 8.722], ["Mo", 4.74, 2.234, 8.722], ["Mo", 0.0, 4.469, 8.722], ["Mo", 1.58, 0.0, 6.5], ["Mo", 3.16, 2.234, 6.5], ["Mo", 4.74, 4.469, 6.5], ["Mo", 0.0, 6.703, 6.5], ["Mo", 3.16, 6.703, 6.5], ["Mo", 4.74, 0.0, 6.5], ["Mo", 0.0, 2.234, 6.5], ["Mo", 1.58, 4.469, 6.5], ["W", 0.001, 6.703, 24.365], ["W", 1.581, 0.0, 24.365], ["W", 3.161, 2.235, 24.365], ["W", 4.741, 4.469, 24.365], ["W", 1.581, 4.469, 24.365], ["W", 3.161, 6.703, 24.365], ["W", 4.741, 0.0, 24.365], ["W", 0.001, 2.235, 24.365], ["W", 4.741, 6.703, 26.611], ["W", 0.001, 0.0, 26.611], ["W", 1.581, 2.235, 26.611], ["W", 3.161, 4.469, 26.611], ["W", 0.001, 4.469, 26.611], ["W", 1.581, 6.703, 26.611], ["W", 3.161, 0.0, 26.611], ["W", 4.741, 2.235, 26.611], ["Mo", 3.161, -0.001, 17.632], ["Mo", 3.161, 2.235, 15.399], ["Mo", 4.74, 4.468, 15.397], ["Mo", 0.001, 6.701, 15.399], ["Mo", 3.161, 6.701, 15.399], ["Mo", 0.001, -0.001, 17.632], ["Mo", 0.001, 2.235, 15.399], ["Mo", 1.581, 4.468, 15.397], ["Mo", 3.16, 0.0, 13.173], ["Mo", 4.74, 2.234, 13.172], ["Mo", 0.0, 4.468, 13.172], ["Mo", 1.58, 6.702, 13.172], ["Mo", 4.74, 6.702, 13.172], ["Mo", 0.0, 0.0, 13.173], ["Mo", 1.58, 2.234, 13.172], ["Mo", 3.16, 4.468, 13.172], ["Mo", 4.74, 0.0, 10.944], ["Mo", 0.0, 2.233, 10.946], ["Mo", 1.58, 4.469, 10.947], ["Mo", 3.16, 6.704, 10.946], ["Mo", 0.0, 6.704, 10.946], ["Mo", 1.58, 0.0, 10.944], ["Mo", 3.16, 2.233, 10.946], ["Mo", 4.74, 4.469, 10.947], ["W", 4.741, 6.705, 17.628], ["W", 4.74, -0.001, 15.401], ["W", 1.581, 2.231, 17.628], ["W", 3.161, 4.468, 17.628], ["W", 0.001, 4.468, 17.628], ["W", 1.581, 6.705, 17.628], ["W", 1.581, -0.001, 15.401], ["W", 4.741, 2.231, 17.628], ["W", 3.161, 6.703, 19.874], ["W", 4.741, -0.001, 19.873], ["W", 0.001, 2.233, 19.874], ["W", 1.581, 4.468, 19.874], ["W", 4.741, 4.468, 19.874], ["W", 0.001, 6.703, 19.874], ["W", 1.581, -0.001, 19.873], ["W", 3.161, 2.233, 19.874], ["W", 1.581, 6.702, 22.116], ["W", 3.161, -0.001, 22.115], ["W", 4.741, 2.234, 22.116], ["W", 0.001, 4.468, 22.117], ["W", 3.161, 4.468, 22.117], ["W", 4.741, 6.702, 22.116], ["W", 0.001, -0.001, 22.115], ["W", 1.581, 2.234, 22.116]]}, "run_times": ["r²SCAN relaxation of a bulk crystal, in our DFT code, 2 runs (1 atoms): 4 to 5 s each on 8 vCPUs (AMD EPYC).", "r²SCAN relaxation of the bulk crystals on their common plane lattice, in our DFT code (1 atoms): 20 s on 16 vCPUs (AMD EPYC).", "search for the stack's forms with the learned potentials PET-MAD-XS and PET-MAD, 2 runs (80 atoms): 219 to 291 s each on 16 vCPUs (AMD EPYC, Intel Xeon).", "r²SCAN relaxation of the stack, in our DFT code (80 atoms): 18 s on one H200.", "r²SCAN relaxation of the stack, in our DFT code, 3 runs (80 atoms): 127 to 273 s each on 16 vCPUs (AMD EPYC).", "r²SCAN single point, in our DFT code, 3 runs (80 atoms): 721 to 1,119 s each on 16 vCPUs (AMD EPYC, Intel Xeon).", "r²SCAN relaxation of one of the parted halves, in our DFT code, 2 runs (40 atoms): 8 to 11 s each on one H200.", "r²SCAN single point, in our DFT code, 2 runs (40 atoms): 23 to 25 s each on one H200.", "PBEsol relaxation of a bulk crystal, in our DFT code, 2 runs (1 atoms): 4 to 6 s each on 8 vCPUs (AMD EPYC).", "PBEsol single point, in our DFT code, 2 runs (40 atoms): 15 to 20 s each on one H200.", "RPBE relaxation of a bulk crystal, in our DFT code, 2 runs (1 atoms): 5 to 6 s each on 8 vCPUs (AMD EPYC).", "RPBE single point, in our DFT code, 2 runs (40 atoms): 19 to 21 s each on one H200.", "PBEsol single point, in our DFT code (80 atoms): 1,143 s on 16 vCPUs (Intel Xeon).", "RPBE single point, in our DFT code (80 atoms): 1,646 s on 16 vCPUs (Intel Xeon).", "r²SCAN transmission in our DFT code, 3 runs (160 atoms): 879 to 1,316 s each on 32 vCPUs (AMD EPYC, Intel Xeon).", "r²SCAN transmission in our DFT code, 3 runs (160 atoms): 697 to 776 s each on one H100.", "PBEsol transmission in our DFT code (160 atoms): 1,204 s on 32 vCPUs (Intel Xeon).", "LAK transmission in our DFT code (160 atoms): 1,224 s on 32 vCPUs (AMD EPYC).", "LAK transmission in our DFT code (160 atoms): 720 s on one H100.", "PBEsol+SOC transmission in our DFT code (160 atoms): 392 s on one H100."]}